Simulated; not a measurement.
{"formula": "KAgCuCl5", "space_group": "C2/c", "property": "relaxed structure and formation energy", "method": {"name": "r²SCAN+U+rVV10 (U = 3 eV on Cu)", "program": "dft", "known_error": "On oxides, oxysalts and halides of mono- and divalent Cu in our tests, each left out of the fit of its elements' energies, it missed measured formation enthalpies by 0.02 eV per atom on average. Its competing phases and elements may have used any of our builds. Put on one zero, their energies agreed within 0.13 meV per atom in nine of ten, but about one magnetic run in fifty ended in another state."}, "notes": ["A learned potential took the relaxation's first steps, and DFT finished it. No distortion of lower symmetry was looked for, except any that an order of spins or orbitals brings, so the crystal may be unstable against one.", "The hull is built from a list of measured and predicted phases of these elements, in the same method. Most of those were relaxed by a learned potential and then loosely by DFT, which in a few left the potential's cell as it was.", "The energies of the metals with a U, and of O₂, F₂ and Cl₂, each have a shift that is fitted to measured formation enthalpies.", "A label such as Cl1 counts that element's sites, in the structure's order.", "The formation energy is relative to bcc K, fcc Ag, Cu's fitted energy and Cl₂'s fitted energy.", "Our list of phases has no other structure of this formula, so none was compared.", "Its gap is called direct or indirect in the zone of the magnetic cell, which is twice as large as the crystal's primitive cell and folds its bands.", "In our tests on five chlorides and bromides, the gap in r²SCAN with a U was up to 1.5 eV too narrow.", "r²SCAN+U+rVV10 can choose the wrong magnetic order, or give one to a crystal that really has none.", "Where Cu is beyond divalent, the gap and the moments can be false: r²SCAN with a U gave both to LaCuO₃, whose films are paramagnetic metals (Wang et al., arXiv:2504.07369, 2025)."], "caution": "Some of these results are doubtful; see the notes after them.", "structure": {"cell": {"a": 7.58, "b": 12.504, "c": 9.073, "beta": 111.07}, "sites": [["K", "4e", 0, 0.325, 0.25], ["Ag", "4a", 0, 0, 0], ["Cu", "4e", 0, 0.6606, 0.25], ["Cl", "4e", 0, 0.0718, 0.25], ["Cl", "8f", 0.0632, 0.2256, 0.5879], ["Cl", "8f", 0.163, 0.4608, 0.9362]], "relaxed_in": "r²SCAN+U+rVV10 (U = 3 eV on Cu)", "before_relaxation": {"source": "a calculated one from the Alexandria database", "space_group": "C2/c", "cell": {"a": 7.765, "b": 12.841, "c": 9.276, "beta": 111.38}, "sites": [["K", "4e", 0, 0.321, 0.25], ["Ag", "4a", 0, 0, 0], ["Cu", "4e", 0, 0.6579, 0.25], ["Cl", "4e", 0, 0.0687, 0.25], ["Cl", "8f", 0.0543, 0.2288, 0.5884], ["Cl", "8f", 0.1621, 0.4603, 0.9288]]}}, "values": {"formation_energy_eV_per_atom": -1.003, "energy_above_hull_meV_per_atom": 66, "band_gap_eV": 0.31, "gap_is_direct": false, "least_direct_gap_eV": 0.33, "density_g_per_cm3": 3.21, "volume_Å3_per_atom": 25.08, "magnetic_order": "antiferromagnetic", "kind_of_order_is_decided_in_this_method": true, "net_moment_μB_per_formula_unit": 0.0, "dimensions_of_bonding": 3, "is_polar": false, "nearest_neighbours_Å": {"Cu–Cl": 2.22, "Ag–Cl": 2.44, "K–Cl": 3.17}, "neighbours": {"K": "9 Cl (5 at 3.17, 2 at 3.18 and 2 at 3.88 Å)", "Ag": "6 Cl (2 at 2.44, 2 at 2.46 and 2 at 2.92 Å) [AgCl₆ octahedron, uneven bonds, angles 81 to 99°]", "Cu": "4 Cl (2 at 2.22 and 2 at 2.28 Å) [CuCl₄, with angles of 96, 97, 100 and 137°]", "Cl1": "2 Ag at 2.44 Å (137° apart) and 1 K at 3.17 Å", "Cl2": "1 Cu at 2.22 Å, 1 Ag at 2.92 Å and 2 K at 3.17 and 3.18 Å", "Cl3": "1 Cu at 2.28 Å, 1 Ag at 2.46 Å (Cu–Cl–Ag 123°) and 2 K at 3.17 and 3.88 Å"}, "lowest_mixture_of_other_formulas": [{"formula": "KAgCl3", "space_group": "Pnma", "share_of_atoms": 0.625, "formation_energy_eV_per_atom": -1.258, "structure_is_from": "Alexandria"}, {"formula": "CuCl2", "space_group": "C2/m", "share_of_atoms": 0.375, "formation_energy_eV_per_atom": -0.754, "structure_is_from": "the Materials Project"}], "energy_above_that_mixture_meV_per_atom": 66}, "notes_on_the_results": {"notes": ["Through its 6 Cl, Ag shares corners with 2 Ag (Ag–Cl–Ag 137°) and 4 Cu. Through its 4 Cl, Cu shares corners with 4 Ag. That count leaves out K.", "Occupations of the d shells' natural orbitals, out of 1 for each spin, with U = 3 eV on Cu: Cu, majority 1.00 × 3, 0.99, 0.98 and minority 1.00 × 3, 0.99, 0.48.", "The electrons with a U may settle in several states, and this is the lowest that a search found in this cell."]}, "run_times": {"relaxation_and_ground_state": ["The learned potential PET-MAD, first guess at the structure, which DFT may not use (16 atoms): 11 s on 4 vCPUs (AMD EPYC).", "r²SCAN+U+rVV10 single point, 2 runs (16 atoms, 24 k-points, spin-polarised): 22 to 34 s each on 4 vCPUs (Intel Xeon).", "r²SCAN+U+rVV10 single point, 19 runs: from 9 s (16 atoms, 63 k-points, light settings) to 2.8 min (32 atoms, 120 k-points, spin-polarised) on 16 vCPUs (Intel Xeon), summing to 14 min.", "r²SCAN+U+rVV10 search for the lowest filling of the orbitals (16 atoms, 8 k-points, spin-polarised, light settings): 41 s on 4 vCPUs (Intel Xeon).", "r²SCAN+U+rVV10 search for the lowest filling of the orbitals (32 atoms, 4 k-points, spin-polarised, light settings): 25 s on 16 vCPUs (Intel Xeon).", "r²SCAN+U+rVV10 relaxation (16 atoms, 100 k-points, spin-polarised, 6 steps): 43 s on 16 vCPUs (Intel Xeon).", "r²SCAN+U+rVV10 single point with band energies, 3 runs (32 atoms, 120 k-points, spin-polarised): from 2.6 min (bands at 15 k-points) to 6.2 min (bands at 112 k-points) on 16 vCPUs (Intel Xeon), summing to 14 min.", "Together these used 7.9 vCPU-hours."]}}